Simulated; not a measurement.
{"formula": "CaRhAl4", "space_group": "Pmma", "property": "orbital make-up of the electronic states", "method": {"name": "r²SCAN, with Löwdin's projections of the states", "program": "our DFT code", "known_error": "In our tests on 61 crystals, our DFT code and VASP agreed within 0.05 eV on a centre and 1 point on a share nine times in ten, but another choice of orbitals often changes a share by 10 to 60% of itself, and typically moves a centre by 0.1 eV, or by 0.3 for an early metal's d and 0.7 for a metal's p."}, "notes": ["Our DFT code projects the states on free atoms' orbitals, made orthogonal by Löwdin's method, and our own script averages over energy, so counts and shares are approximate.", "A shell's centre is the mean energy of the middle 80% of its filled states, over all its element's atoms, and its marks are the means around their 10% and 90% points. Its count includes its share of the bonds, so a formally empty shell has one too.", "Energies are from the Fermi level, and states are counted down to −12 eV, or −17 for Al 3p. A shell may have gaps between its marks, so its centre is a mean and needn't be a level. Weight in a distant band can pull a mark far out, and the centre too.", "Densities of states are of both spins, and are converged to about 5%, except beside narrow peaks and in dips. Those at the Fermi level are averaged over about 0.1 eV, so beside a steep edge they take in its tail.", "The rest of the states lies in shells that aren't named, such as most elements' outer s, or in no orbital, as between the atoms. Most metals' empty p shells aren't projected on, so their neighbours' counts and shares take in part of that weight.", "The empty d shell of Ca is projected on for the shares, and not for the counts.", "The d shell of Ca is wide enough to take in part of the neighbours' states, so its weight at the Fermi level can be too high."], "structure": {"cell": {"a": 7.893, "b": 4.044, "c": 6.925}, "sites": [["Ca", "2e", 0.25, 0, 0.3877], ["Rh", "2e", 0.25, 0, 0.8122], ["Al", "2a", 0, 0, 0], ["Al", "2f", 0.25, 0.5, 0.0493], ["Al", "4j", 0.0638, 0.5, 0.7015]], "relaxed_in": "r²SCAN", "starting_structure": "a calculated one from the Open Quantum Materials Database"}, "values": {"filled_shells": {"Rh 4d": {"electrons_per_atom": 8.6, "centre_eV": -3.26, "lower_mark_eV": -5.0, "upper_mark_eV": -1.4}, "Al 3p": {"electrons_per_atom": 2.3, "centre_eV": -3.12, "lower_mark_eV": -7.1, "upper_mark_eV": -0.6}}, "states_at_the_fermi_level_per_eV_per_atom": 0.25, "mean_states_per_eV_per_atom_in_ranges_from_the_fermi_level": {"−1.5 to 0 eV": 0.47, "−0.3 to 0 eV": 0.34, "0 to 0.3 eV": 0.19, "0 to 1.5 eV": 0.22}, "shares_at_the_fermi_level_percent": {"Al 3p": 62, "Ca 3d": 14, "Rh 4d": 13, "the rest": 11}, "states_at_the_fermi_level_per_eV_per_atom_of_its_element": {"Ca 3d": 0.21, "Rh 4d": 0.19, "Al 3p": 0.23}}, "ground_state": {"method": "r²SCAN", "program": "our DFT code", "energy_above_hull_meV_per_atom": 26, "magnetic_order": "none"}, "notes_on_the_results": {"notes": ["Within 1.5 eV of the Fermi level the density of states, per eV and atom and averaged over about 0.1 eV, is highest (0.59) at −1.10 eV. Within 1.5 eV of the Fermi level it is lowest (0.10) at +0.80 eV."]}, "run_times": {"this_property": ["Our DFT code, r²SCAN single point with density of states, 2 runs (12 atoms, 225 k-points, 1,440-point k-mesh for the density of states): 21 s each on 16 vCPUs (AMD EPYC).", "Of these, the runs added for the analysis of the shells (methods run: r²SCAN) used 5.6 vCPU-minutes.", "Of these, the runs added for the analysis of the Fermi level (methods run: r²SCAN) used 5.6 vCPU-minutes.", "A calculation may also rest on runs that weren't added for it."]}}